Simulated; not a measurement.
{"formula": "Cu2HgO4", "space_group": "I4_1/a", "property": "self-trapping of a carrier as a small polaron", "of": {"carrier": "hole"}, "method": {"name": "r²SCAN supercell at one k-point, searched from several distortions in PBEsol, with the carrier's self-interaction avoided by taking its energy from an orbital of the distorted, neutral cell and its forces from a run with a twentieth of it", "program": "VASP 6.6.1, with our DFT code for the permittivities", "known_error": "In 34 cases in oxides and halides, of which only three were free holes, it agreed with measurement on whether a carrier traps itself."}, "notes": ["A starting distortion around a single atom was calculated for O, and for no other element.", "The values leave out spin–orbit coupling."], "caution": "The crystal's structure or ground state is in some doubt; see the notes after the results.", "structure": {"origin_choice": 2, "cell": {"a": 5.762, "c": 9.348}, "sites": [["Cu", "8c", 0, 0, 0], ["Hg", "4b", 0, 0.25, 0.625], ["O", "16f", 0.1367, 0.0211, 0.824]], "relaxed_in": "r²SCAN", "starting_structure": "a calculated one, made by putting other elements into a structure from the Materials Project or the Crystallography Open Database and relaxing it with the learned potential PET-OMat"}, "values": {"trapping_energy_eV": 0.0}, "ground_state": {"method": "r²SCAN", "program": "our DFT code", "energy_above_hull_meV_per_atom": 0, "magnetic_order": "none"}, "notes_on_the_results": {"notes": ["The supercell has 84 atoms, and its images lie 10.2 Å apart. In that cell, at one mean-value k-point, away from Γ, VASP relaxed three starting distortions with PBEsol, in which none bound the hole, and then the likeliest of them with r²SCAN. In r²SCAN, at that k-point, the undistorted cell's highest filled orbital is 74% on O, 16% on Cu and 10% on Hg, counting only what lies within spheres about the atoms.", "No self-trapped hole was found. From the likeliest starting structure it spread too far to count as localised in both functionals, even when the forces that it exerts on the atoms were artificially increased. So the trapping energy is given as 0. A large polaron, wider than the cell, isn't ruled out.", "The remaining notes are on the crystal's structure and ground state.", "Learned potentials relaxed some other structures of this formula and put them higher, and DFT didn't calculate them, so one may still be lower.", "In r²SCAN, a gap as narrow as this crystal's is often half the real one, or less."]}, "run_times": {"this_property": ["Our DFT code, r²SCAN single point (14 atoms, 4×4×4 k-mesh): 6 s on 4 vCPUs (Intel Xeon).", "Our DFT code, r²SCAN DFPT permittivity and Born charges with their ground state (14 atoms, 4×4×4 k-mesh): 4.7 min on 16 vCPUs (Intel Xeon).", "Our DFT code, r²SCAN DFPT Γ-point phonons with their ground state (14 atoms, 4×4×4 k-mesh): 16 min on 16 vCPUs (Intel Xeon).", "pydefect, finite-size charge corrections: 2 s on 4 vCPUs (Intel Xeon)."]}}